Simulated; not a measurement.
{"formula": "KCrSn2Cl8", "space_group": "P-1", "property": "band gap", "method": {"name": "HSE06, without phonons or spin–orbit coupling, but for the values that name the coupling", "program": "dft", "known_error": "In our tests on 44 magnetic insulators of 3d metals, HSE06 missed the measured gap, mostly an edge of absorption, by 0.7 eV on average, and was usually too wide."}, "notes": ["The least direct gap is taken within one spin.", "HSE06's band edges were sought on its k-mesh, at points where the ground state's bands lie at or near their edges, and where its own levels pointed to a narrower gap. So a place that symmetry doesn't fix is usually taken from those bands, and is only rough.", "Excitations within a partly filled d shell can absorb light far below this gap.", "That is with the moments along c, and is only an estimate, since a magnet's band edges may be other states in the two methods.", "Coordinates of k are in the reciprocal axes of the conventional cell.", "The remaining notes are on the crystal's structure and ground state.", "r²SCAN+U+rVV10 can choose the wrong magnetic order, or give one to a crystal that really has none."], "caution": "The crystal's structure or ground state is in some doubt; see the notes after the results.", "values": {"band_gap_eV": 2.97, "gap_type": "between opposite spins", "valence_top_at": "zone-boundary point k = (0, 0.5, 0.5)", "conduction_bottom_at": "near k = (0.34, 0, 0.32)", "least_direct_gap_eV": 3.06, "least_direct_gap_at": "zone-boundary point k = (0.5, 0, 0.5)", "band_gap_with_spin_orbit_eV": 2.97, "sizes_of_the_largest_moments_within_atomic_spheres_μB": {"Cr": 2.75}}, "structure": {"cell": {"a": 6.385, "b": 6.483, "c": 8.133, "alpha": 88.26, "beta": 71.7, "gamma": 97.18}, "sites": [["K", "1a", 0, 0, 0], ["Cr", "1b", 0, 0, 0.5], ["Sn", "2i", 0.3577, 0.4587, 0.2742], ["Cl", "2i", 0.0994, 0.7046, 0.6128], ["Cl", "2i", 0.2176, 0.2094, 0.6326], ["Cl", "2i", 0.2536, 0.5638, 0.0011], ["Cl", "2i", 0.317, 0.0404, 0.2413]], "relaxed_in": "r²SCAN+U+rVV10 (U = 1 eV on Cr)", "starting_structure": "a calculated one from the Alexandria database"}, "ground_state": {"method": "r²SCAN+U+rVV10", "program": "dft", "energy_above_hull_meV_per_atom": 34, "band_gap_eV": 2.1, "band_gap_with_spin_orbit_eV": 2.1, "magnetic_order": "ferromagnetic", "kind_of_order_is_decided_in_this_method": false}, "notes_on_the_results": {"notes": ["The valence top is in the minority spin, and the conduction bottom in the other.", "Spin–orbit coupling doesn't change the gap in r²SCAN+U+rVV10 on this structure, and so is taken not to change HSE06's.", "The remaining notes are on the crystal's structure and ground state.", "The crystal's relaxation moved far from the starting structure.", "The magnetic order is undecided, since the lowest states are too close to rank with confidence.", "The gap depends on the order: in r²SCAN+U+rVV10 and on the same k-points, another state, with opposed spins and no net moment, has a gap that is 0.07 eV wider."]}, "run_times": {"this_property": ["HSE06 single point with band energies (12 atoms, 24 k-points, bands at 7 k-points, spin-polarised): 61 s on 16 vCPUs (Intel Xeon)."]}}